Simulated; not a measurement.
{"formula": "ZrTi2Al4", "space_group": "I4/mmm", "property": "magnetic moments under pressure", "method": {"name": "r²SCAN, from cells of slightly less and more volume with the shape and atoms relaxed, at 0 K", "program": "dft", "known_error": "In our tests of r²SCAN on three strongly magnetic metals, the net moment's fall with pressure was within 12% of the measured one in two of them, but three times too small in YFe₂, and in 29 crystals whose d ln m/d ln V was 1 or more, another meta-GGA found no magnetic order in half, and typically differed by a factor of two in the rest."}, "caution": "The crystal's structure or ground state is in some doubt; see the notes after the results.", "structure": {"cell": {"a": 6.691, "c": 5.37}, "sites": [["Zr", "2a", 0, 0, 0], ["Ti", "4d", 0, 0.5, 0.25], ["Al", "8h", 0.3049, 0.3049, 0]], "relaxed_in": "r²SCAN", "starting_structure": "a calculated one from the Alexandria database"}, "values": {"log_moment_slope_with_log_volume": 1.92, "hydrostatic_bulk_modulus_GPa": 117}, "ground_state": {"method": "r²SCAN", "program": "dft", "energy_above_hull_meV_per_atom": 31, "magnetic_order": "antiferromagnetic", "kind_of_order_is_decided_in_this_method": false}, "notes_on_the_results": {"notes": ["With 2% less and more volume (steps of 0.02 in ln V), and the shape and atoms relaxed, in the same magnetic order, the pressure changes by +2.42 and −2.24 GPa, which is a bulk modulus of 117 GPa. Each 1% of volume changes a by 0.30% and c by 0.40%.", "The integral of the spin density's size, which is 0.16 μB per atom, changes by −3.69% when squeezed and by +4.01% when stretched, so d ln m/d ln V is 1.92.", "The remaining notes are on the crystal's structure and ground state.", "The magnetic order is undecided, since the lowest states are too close to rank with confidence. DFT often gives a metal weak moments that the real one lacks, so this one's may not be real.", "In its magnetic order, a distortion strains the crystal by up to 0.5% and shifts atoms by up to 0.02 Å, which is averaged out in the structure that is given."]}, "run_times": {"this_property": ["r²SCAN relaxation in a fixed cell, 7 runs (14 atoms, 405 k-points, spin-polarised): from 29 s (1 step) to 94 s (4 steps) on 16 vCPUs (AMD EPYC), summing to 6.6 min."]}}